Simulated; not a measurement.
{"formula": "Ca(OH)2", "space_group": "P-3m1", "property": "the optical frequencies, with the atoms that move in each", "method": {"name": "lattice dynamics at Γ, starting from the crystal as relaxed in r²SCAN+rVV10", "program": "our DFT code", "run_in": "r²SCAN+rVV10", "as_run": ["Our DFT code calculated the vibrations at Γ from displacements in r²SCAN+rVV10, for the relaxed crystal."], "in_general": "The harmonic frequencies at the zone centre of the primitive cell are calculated in the ground state's own method and magnetic order, for a metal or an insulator. They leave out the longitudinal shift, anharmonicity and the rest of the zone, so they can't show that a crystal is stable. Against 15 or more crystals' measurements, r²SCAN's and HSE06's highest frequency was typically 2 or 3% off, more if soft. Our DFT code gives the force constants, or VASP the forces on displaced atoms, from which our own scripts take them. The scripts impose the crystal's symmetry and the acoustic sum rule, and find the modes."}, "notes": ["Our DFT code calculated the vibrations at Γ from displacements in r²SCAN+rVV10, for the relaxed crystal."], "values": {"lowest_optical_vibration_at_Γ_in_cm⁻¹": 260, "highest_vibration_at_Γ_without_the_longitudinal_shift_in_cm⁻¹": 3790}, "structure": {"cell": {"a": 3.568, "c": 4.762}, "sites": [["Ca", "1a", 0, 0, 0], ["O", "2d", "1/3", "2/3", 0.2402], ["H", "2d", "1/3", "2/3", 0.4426]], "relaxed_in": "r²SCAN+rVV10", "starting_structure": "a measured one from the Crystallography Open Database"}, "notes_on_the_results": {"notes": ["Optical vibrations at Γ in cm⁻¹, each with the element that has the largest share of its kinetic energy: 260 (×2, 99% O), 282 (×2, 53% O), 340 (×2, 82% H), 351 (51% O), 380 (94% O), 720 (×2, 99% H), 3769 (94% H), 3790 (94% H). In a polar crystal these are the transverse frequencies.", "Each element's frequency in cm⁻¹, if one of its atoms moved in every primitive cell, all in step, with the other atoms held, as a root mean square over sites and directions: Ca 216, O 590 and H 2167. That leaves out the forces between an atom and its own copies, the nearest 3.6 Å away, so an atom that moved alone could be far faster. The root mean square of all the frequencies at Γ, with the three acoustic ones as zero, is 1424 cm⁻¹."]}, "run_times": {"this_calculation": ["Our DFT code, r²SCAN+rVV10 finite-difference Γ-point phonons with their ground state (5 atoms, 240 k-points): 31 s on 16 vCPUs (AMD EPYC)."]}}